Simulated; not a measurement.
{"formula": "MnNiSb", "space_group": "F-43m", "property": "plasma frequency and Fermi velocity", "method": {"name": "r²SCAN", "program": "The DFT code and BoltzTraP2 26.3.1", "known_error": "In our tests on 28 metals, its plasma frequencies missed the measured ones by 13% in the median and were mostly too high, most of all in the magnets Fe and FeSn, at 1.7 and 2.6 times the measured."}, "notes": ["BoltzTraP2 interpolated the bands from 145 irreducible k-points. The sums over the Fermi surface are at 300 K, without spin–orbit coupling. The plasma frequency is Drude's, unscreened. All electrons are taken to have one mean free path λ, which isn't calculated. Correlations that make electrons heavier are left out.", "These are the figures of the magnetic order that is given, and can change much with that order.", "The remaining notes are on the crystal's structure and ground state.", "r²SCAN can give a metal moments that are too large, or that the real one lacks, and can choose the wrong order.", "r²SCAN's large moments on Mn made several metals' volumes over 5% too large in our tests."], "caution": "The crystal's structure or ground state is in some doubt; see the notes after the results.", "structure": {"cell": {"a": 5.89}, "sites": [["Mn", "4a", 0, 0, 0], ["Ni", "4c", 0.25, 0.25, 0.25], ["Sb", "4b", 0.5, 0.5, 0.5]], "relaxed_in": "r²SCAN", "starting_structure": "a measured one from the Crystallography Open Database"}, "values": {"plasma_frequency_eV": 5.39, "rms_fermi_velocity_1e5_m_per_s": 8.07, "resistivity_times_mean_free_path_1e-16_ohm_m2": 14.3, "spin_polarisation_of_current_percent": 91}, "measured": ["Measured on MnNiSb (F-43m): plasma energy 4.46 eV (film, 300 K, IR reflectance)."], "ground_state": {"method": "r²SCAN", "program": "dft", "energy_above_hull_meV_per_atom": 0, "magnetic_order": "ferromagnetic"}, "notes_on_the_results": {"notes": ["The mean plasma frequency is 5.27 eV for the majority spin and 1.15 eV for the minority spin, which add in squares. In these sums the two spins have 0.23 and 0.06 states per eV and atom, with root-mean-square velocities of 8.91 and 3.68 × 10⁵ m/s. With one relaxation time, the current's spin polarisation is 91%, in favour of the majority spin.", "The remaining notes are on the crystal's structure and ground state.", "Learned potentials relaxed some other structures of this formula and put them higher, and DFT didn't calculate them, so one may still be lower."]}, "run_times": {"this_property": ["r²SCAN single point with band energies, 3 runs (3 atoms, 16×16×16 k-mesh, spin-polarised): from 44 s (bands at 56 k-points) to 64 s (bands at 320 k-points) on 4 vCPUs (Intel Xeon), summing to 2.6 min.", "BoltzTraP2, band interpolation and Boltzmann transport, 2 runs (3 atoms, 6 bands): 14 s (56 irreducible k-points) and 14 s (145 irreducible k-points) on 4 vCPUs (Intel Xeon).", "Together these used 12 vCPU-minutes."]}}